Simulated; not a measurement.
{"formula": "Sr2Mg16Zn", "space_group": "R3m", "property": "plasma frequency and Fermi velocity", "method": {"name": "r²SCAN", "program": "The DFT code and BoltzTraP2 26.3.1", "known_error": "In our tests on 28 metals, its plasma frequencies missed the measured ones by 13% in the median and were mostly too high, most of all in the magnets Fe and FeSn, at 1.7 and 2.6 times the measured."}, "notes": ["BoltzTraP2 interpolated the bands from 2891 irreducible k-points. The sums over the Fermi surface are at 300 K, without spin–orbit coupling. The plasma frequency is Drude's, unscreened. All electrons are taken to have one mean free path λ, which isn't calculated. Correlations that make electrons heavier are left out."], "values": {"plasma_frequency_eV": 3.75, "rms_fermi_velocity_1e5_m_per_s": 5.36, "resistivity_times_mean_free_path_1e-16_ohm_m2": 19.9, "lowest_plasma_frequency_eV": 3.58, "highest_plasma_frequency_eV": 4.08, "resistivity_times_mean_free_path_along_best_axis_1e-16_ohm_m2": 17.0, "resistivity_times_mean_free_path_along_worst_axis_1e-16_ohm_m2": 21.8}, "structure": {"cell": {"a": 10.42, "c": 15.28}, "sites": [["Sr", "3a", 0, 0, 0], ["Sr", "3a", 0, 0, 0.3307], ["Mg", "3a", 0, 0, 0.5809], ["Mg", "9b", 0.1663, 0.8337, 0.1531], ["Mg", "9b", 0.1665, 0.8335, 0.845], ["Mg", "9b", 0.1698, 0.8302, 0.4994], ["Mg", "18c", 0.0001, 0.2962, 0.6662], ["Zn", "3a", 0, 0, 0.7721]], "relaxed_in": "r²SCAN", "starting_structure": "a calculated one from the Alexandria database"}, "ground_state": {"method": "r²SCAN", "program": "dft", "energy_above_hull_meV_per_atom": 27, "magnetic_order": "none"}, "notes_on_the_results": {"notes": ["The plasma frequency is 3.58 eV in the ab plane and 4.08 along c, with a root mean square of 3.75. On their own k-mesh, these sums have 0.47 states per eV and atom at the Fermi level.", "The resistivity times λ is 21.8 × 10⁻¹⁶ Ω m² in the ab plane and 17.0 along c, with a harmonic mean of 19.9."]}, "run_times": {"this_property": ["r²SCAN single point with band energies, 12 runs (19 atoms, 108 k-points): from 9 s (bands at 26 k-points) to 3.3 min (bands at 1,446 k-points) on 16 vCPUs (AMD EPYC), summing to 17 min.", "BoltzTraP2, band interpolation and Boltzmann transport, 6 runs (19 atoms, 8 bands): from 2 s (58 irreducible k-points) to 51 s (2,891 irreducible k-points) on 4 vCPUs (Intel Xeon), summing to 71 s.", "Together these used 4.6 vCPU-hours."]}}